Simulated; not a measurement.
{"formula": "ScAgAu4", "space_group": "C2/m", "property": "Bader charges", "method": {"name": "r²SCAN, with Bader's analysis of the density", "program": "our DFT code", "known_error": "In our tests on over 100 crystals, our DFT code's and VASP's mean charges of an element differed by 0.01 e in the median, and by about 0.3 e at most, in perchlorates, where our DFT code's match a calculation with all the electrons."}, "notes": ["Sites are numbered by element in the order of the structure's list, and are given only where an element's atoms differ by 0.05 e or more.", "A Bader charge is not an oxidation state: in a salt it's usually smaller, and in an alloy it also counts how the atoms share the space.", "Our own script averages the atoms' charges, and gives any maximum of the density on a bond between two like atoms of a non-metal or metalloid to those atoms.", "Electrons between the atoms, as in an electride, count as an atom's unless the density has a maximum there.", "The values leave out spin–orbit coupling."], "values": {"mean_charges_e": {"Sc": 1.73, "Ag": 0.19, "Au": -0.48}, "charges_of_unlike_sites_e": {"Au1": -0.51, "Au2": -0.45}, "mean_basin_volumes_Å3": {"Sc": 10.2, "Ag": 16.1, "Au": 20.5}}, "structure": {"cell": {"a": 9.338, "b": 3.778, "c": 6.531, "beta": 109.84}, "sites": [["Sc", "2a", 0, 0, 0], ["Ag", "2c", 0, 0, 0.5], ["Au", "4i", 0.3351, 0, 0.1663], ["Au", "4i", 0.3379, 0, 0.6707]], "relaxed_in": "r²SCAN", "starting_structure": "a calculated one from the Alexandria database"}, "ground_state": {"method": "r²SCAN", "program": "our DFT code", "energy_above_hull_meV_per_atom": 71, "magnetic_order": "none"}, "run_times": {"this_property": ["Our DFT code, r²SCAN single point with Bader charges (6 atoms, 972 k-points): 19 s on 16 vCPUs (Intel Xeon)."]}}